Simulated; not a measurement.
{"formula": "Ca2V3O8", "space_group": "C2/m", "property": "dielectric response", "method": {"name": "r²SCAN+U (U = 1 eV on V) finite displacements for the vibrations and the Born charges, by forces and Berry phases, and HSE06 perturbation theory for the electronic permittivity, at 0 K, in its magnetic order", "program": "dft", "known_error": "In our tests of this method on magnetic insulators in which HSE06 gave a value, most of them with a U, the electronic permittivity was typically 5% from the measured one (12 crystals, whose mean errors reached 10%), and the static one typically 7% (15, many measured at room temperature, whose mean errors reached 21%)."}, "notes": ["Perturbation theory here doesn't take r²SCAN with spin, so the electronic permittivity is HSE06's, on the same structure.", "The indices and the reflectance, at normal incidence, hold well below the gap and above the vibrations, and the polarisability is by Clausius and Mossotti's relation. A single permittivity is a mean over directions, and the single index and the reflectance follow from the mean electronic permittivity. The principal indices are listed lowest first, and the birefringence is their spread.", "Tensors have x along a and y in the plane of a and b, and a Born tensor is that of the atom at its site's listed position, with a row for each direction of the field. An element's sites are numbered in the structure's order.", "The listed frequencies are harmonic, at Γ and transverse, with each degenerate set given once. Stability away from Γ wasn't calculated.", "The remaining notes are on the crystal's structure and ground state.", "r²SCAN+U can choose the wrong magnetic order, or give one to a crystal that really has none.", "A U can give moments to a compound with one d electron that really has none, as it does the metal SrVO₃, and VO₂, whose ions really pair."], "caution": "Some of these results are doubtful; see the notes after them.", "structure": {"cell": {"a": 11.136, "b": 6.189, "c": 4.872, "beta": 111.26}, "sites": [["Ca", "4i", 0.2758, 0, 0.8403], ["V", "2a", 0, 0, 0], ["V", "4h", 0, 0.2707, 0.5], ["O", "4i", 0.0996, 0, 0.3934], ["O", "4i", 0.3975, 0, 0.5455], ["O", "8j", 0.1039, 0.2183, 0.8866]], "relaxed_in": "r²SCAN+U (U = 1 eV on V)", "starting_structure": "a calculated one from the Materials Project"}, "values": {"static_permittivity": 20.7, "electronic_permittivity": 4.33, "ionic_permittivity": 16.4, "refractive_index": 2.08, "principal_refractive_indices": [1.843, 2.15, 2.232], "birefringence": 0.389, "reflectance_below_the_gap": 0.123, "electronic_polarisability_Å3_per_formula_unit": 19.7, "static_permittivity_tensor": [[11.1, 0, -4.1], [0, 21.6, 0], [-4.1, 0, 29.5]], "electronic_permittivity_tensor": [[3.42, 0, -0.18], [0, 4.62, 0], [-0.18, 0, 4.96]], "born_charges_e": [{"site": "Ca", "mean": 2.66, "tensor": [[3.19, 0, 0.34], [0, 2.15, 0], [0.8, 0, 2.65]]}, {"site": "V1", "mean": 4.93, "tensor": [[3.2, 0, -1.42], [0, 4.18, 0], [-1.85, 0, 7.4]]}, {"site": "V2", "mean": 4.38, "tensor": [[2.09, 0, -0.12], [0, 5.64, 0], [0.26, 0, 5.42]]}, {"site": "O1", "mean": -2.45, "tensor": [[-1.47, 0, 0.09], [0, -2.17, 0], [0.02, 0, -3.73]]}, {"site": "O2", "mean": -2.21, "tensor": [[-1.94, 0, 0.4], [0, -3.44, 0], [0.37, 0, -1.25]]}, {"site": "O3", "mean": -2.42, "tensor": [[-1.73, -0.49, 0], [-0.36, -2.13, 0.83], [-0.26, 0.51, -3.39]]}], "infrared_active_frequencies_cm-1": [153, 186, 210, 221, 233, 262, 287, 324, 347, 354, 429, 456, 492, 530, 556, 618, 638, 642], "permittivity_that_each_adds": [0.16, 0.33, 4.25, 0.66, 2.25, 3.31, 1.46, 0.52, 0.56, 0.11, 0.27, 1.03, 0.02, 0.01, 0.98, 0.31, 0.03, 0.15], "other_optical_frequencies_cm-1": [163, 187, 209, 217, 231, 261, 317, 345, 357, 389, 410, 446, 499, 563, 573, 616, 686, 718], "highest_polar_longitudinal_frequency_cm-1": 849}, "ground_state": {"method": "r²SCAN+U", "program": "dft", "energy_above_hull_meV_per_atom": 23, "magnetic_order": "ferromagnetic", "kind_of_order_is_decided_in_this_method": false}, "notes_on_the_results": {"notes": ["Of the 16.4 that the ions add to the mean permittivity, 4.25 comes from the vibration at 210 cm⁻¹ (kinetic energy 51% O and 39% Ca), 3.31 from that at 262 cm⁻¹ (58% O, 25% V and 17% Ca) and 2.25 from that at 233 cm⁻¹ (53% O, 30% Ca and 17% V). The lowest vibration that adds 0.1 or more is at 153 cm⁻¹ (83% V and 11% O), and adds 0.16. The polar vibrations' mean frequency, weighted by what each adds and taken over inverse squares, is 254 cm⁻¹.", "The lowest optical vibration's kinetic energy is 83% V and 11% O, and the highest one's 99% O.", "Where the gap without exact exchange is narrow or closed, as it is here, HSE06's electronic permittivity can be far off.", "The structure's symmetry forbids piezoelectricity.", "For comparison, the crystal was relaxed again and calculated wholly in PBEsol, with a U of 2.4 eV on V. Its volume there is 1.1% smaller. That gives a mean electronic permittivity of 5.37 and a static one of 21.1, with the lowest vibration at 155 cm⁻¹. That relaxation, and any run in PBEsol with phonons or Berry phases, count in this record's times, but not in its values.", "The remaining notes are on the crystal's structure and ground state.", "The magnetic order is undecided, since the lowest states are too close to rank with confidence.", "The gap depends on the order: in r²SCAN+U and on the same k-points, another state, with opposed spins and no net moment, has a gap that is 0.08 eV wider."]}, "run_times": {"this_property": ["r²SCAN+U finite-difference Γ-point phonons with their ground state (13 atoms, 135 k-points, spin-polarised): 11 min on 16 vCPUs (AMD EPYC).", "r²SCAN+U single point with Berry-phase polarisation, 24 runs (13 atoms, 288 k-points, spin-polarised): 43 s to 2.2 min each on 16 vCPUs (AMD EPYC), summing to 32 min.", "HSE06 single point (13 atoms, 60 k-points, spin-polarised): 2.2 min on 16 vCPUs (AMD EPYC).", "HSE06 DFPT permittivity and Born charges with their ground state (13 atoms, 60 k-points, spin-polarised): 13 min on 32 vCPUs (AMD EPYC).", "PBEsol+U single point, 4 runs (13 atoms, spin-polarised): from 7 s (60 k-points) to 8 s (32 k-points, light settings) on 4 vCPUs (AMD EPYC), summing to 31 s.", "PBEsol+U single point, 2 runs (13 atoms, spin-polarised): 10 s (252 k-points) and 11 s (256 k-points) on 16 vCPUs (AMD EPYC).", "PBEsol+U search for the lowest filling of the orbitals, 2 runs (13 atoms, 24 k-points, spin-polarised, light settings): 5 to 34 s each on 4 vCPUs (AMD EPYC).", "PBEsol+U relaxation (13 atoms, 135 k-points, spin-polarised, 6 steps): 13 s on 16 vCPUs (AMD EPYC).", "PBEsol+U single point with band energies, 3 runs (13 atoms, 252 k-points, spin-polarised): from 10 s (bands at 59 k-points) to 20 s (bands at 262 k-points) on 16 vCPUs (AMD EPYC), summing to 42 s.", "PBEsol+U DFPT Γ-point phonons, permittivity and Born charges with their ground state (13 atoms, 135 k-points, 240-point k-mesh for the field's response in a reduced basis, 720-point k-mesh for the sum of the electric susceptibility, spin-polarised): 7.7 min on 16 vCPUs (AMD EPYC).", "Together these used 21 vCPU-hours."]}}